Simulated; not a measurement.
{"formula": "RbTl2Al3F12", "space_group": "R-3m", "property": "effective masses", "method": {"name": "r²SCAN without spin–orbit coupling or phonons, as the bare bands' conductivity masses, averaged over each edge's carriers at 300 K", "program": "The DFT code and BoltzTraP2 26.3.1"}, "notes": ["A carrier's mass is the harmonic mean over directions.", "The distance to the next band is the least at one k-point, among the states within 0.1 eV of the edge.", "Spin–orbit coupling on its heavy atoms can change the masses markedly.", "Coordinates of k are in the reciprocal axes of the conventional cell.", "The remaining notes are on the crystal's structure and ground state.", "Without spin–orbit coupling, the gap in r²SCAN of a halide of Tl or Pb is typically about 10% too narrow.", "With spin–orbit coupling a gap in r²SCAN is usually too narrow, so it needn't be nearer the real one than the gap without."], "caution": "Some of these results are doubtful; see the notes after them.", "structure": {"cell": {"a": 7.055, "c": 18.29}, "sites": [["Rb", "3a", 0, 0, 0], ["Tl", "6c", 0, 0, 0.3676], ["Al", "9d", 0.5, 0, 0.5], ["F", "18h", 0.1232, 0.8768, 0.1524], ["F", "18h", 0.1402, 0.8598, 0.7388]], "relaxed_in": "r²SCAN", "starting_structure": "a calculated one from the Alexandria database"}, "values": {"electron_mass_mₑ": 1.5, "electron_masses_by_direction_mₑ": {"in the ab plane": 1.0, "along c": 18}, "electron_density_of_states_mass_mₑ": 5.9, "effective_density_of_conduction_states_at_300_K_per_cm3": 3.6e+20, "conduction_bottom_at": "near k = (0.35, 0.28, 0.41)", "distance_to_the_next_conduction_band_eV": 0.32, "hole_mass_mₑ": 17, "hole_masses_by_direction_mₑ": {"in the ab plane": 16, "along c": 17}, "hole_density_of_states_mass_mₑ": 27, "effective_density_of_valence_states_at_300_K_per_cm3": 3.5e+21, "valence_top_at": "near k = (0.22, 0.22, 0)", "distance_to_the_next_valence_band_eV": 0.0}, "ground_state": {"method": "r²SCAN", "program": "dft", "energy_above_hull_meV_per_atom": 14, "magnetic_order": "none"}, "notes_on_the_results": {"on_the_method": {"known_error": "We have no test on bands as narrow as its holes', whose masses depend strongly on the functional, and whose real carriers often hop as small polarons."}}, "run_times": {"this_property": ["r²SCAN single point with band energies, 2 runs (18 atoms, 50 k-points): 5 s (bands at 2 k-points) and 7 s (bands at 32 k-points) on 4 vCPUs (AMD EPYC).", "r²SCAN single point with band energies, 4 runs (18 atoms, 50 k-points): from 20 s (bands at 192 k-points) to 28 s (bands at 320 k-points) on 16 vCPUs (Intel Xeon), summing to 91 s.", "BoltzTraP2, band interpolation and Boltzmann transport (18 atoms, 4 bands, 445 irreducible k-points): 4 s on 4 vCPUs (Intel Xeon).", "Together these used 25 vCPU-minutes."]}}